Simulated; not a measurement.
{"formula": "Li2TiO3", "space_group": "C2/c", "property": "Seebeck coefficient against doping and temperature", "of": {"carriers": "holes"}, "method": {"name": "Boltzmann equation at a constant relaxation time, on HSE06's bands with spin–orbit coupling, as our own script fitted them to its levels and r²SCAN's", "program": "The DFT code and BoltzTraP2 26.3.1", "known_error": "In our only tests with gaps over 1 eV in r²SCAN, on three oxides and TiCoSb, whose gaps reach 2.2 eV, it fell short of all 14 measured coefficients, typically by a third. Our checks add no k-points between the lines that a note describes, so a value can occasionally be off by several times what they show, above all where many bands cross near an edge, as in a supercell."}, "notes": ["Each mass is that of one parabolic band with as many holes and the same conductivity or Seebeck coefficient.", "The values without an axis are for grains of all orientations side by side. In so low a symmetry the axes are the conductivity's principal ones, which are found anew at each doping and temperature.", "While one sign of carrier conducts, the coefficient depends on how the relaxation time changes with energy, and not on its length. The second set of values has scattering in proportion to the density of states, which in doped crystals missed measurements by more, nearly always falling short, and sometimes had the wrong sign.", "Doping only moves the Fermi level in the static crystal's bands, which is crude at 10²¹ per cm³. Phonon drag and polarons are left out, and whether the crystal can be so doped or so heated isn't calculated.", "The remaining notes are on the crystal's structure and ground state.", "In a wide-gap oxide of Ti, V, Nb, Ta, Mo or W, the gap in r²SCAN is typically 0 to 15% below the measured edge of absorption, by our tests."], "caution": "Some of these results are doubtful; see the notes after them.", "structure": {"cell": {"a": 5.047, "b": 8.761, "c": 9.694, "beta": 100.23}, "sites": [["Li", "4c", 0.25, 0.25, 0], ["Li", "4e", 0, 0.5842, 0.25], ["Li", "8f", 0.2396, 0.4203, 0.4995], ["Ti", "4e", 0, 0.2494, 0.25], ["Ti", "4e", 0, 0.9172, 0.25], ["O", "8f", 0.1057, 0.0842, 0.1365], ["O", "8f", 0.1389, 0.406, 0.1341], ["O", "8f", 0.1401, 0.2371, 0.6364]], "relaxed_in": "r²SCAN", "starting_structure": "a measured one from the Crystallography Open Database"}, "values": {"net_doping_per_cm3": [1e+18, 1e+19, 1e+20, 1e+21], "seebeck_coefficient_microvolt_per_K": {"300 K": [705, 507, 310, 129], "600 K": [794, 595, 398, 208], "900 K": [845, 647, 449, 255]}, "seebeck_coefficient_with_scattering_by_density_of_states_microvolt_per_K": {"300 K": [666, 468, 271, 89], "600 K": [743, 544, 347, 155], "900 K": [793, 595, 397, 203]}, "seebeck_coefficient_by_axis_microvolt_per_K": {"best conducting": {"300 K": [694, 496, 298, 112], "600 K": [768, 569, 372, 179], "900 K": [813, 615, 416, 222]}, "second": {"300 K": [717, 519, 323, 150], "600 K": [820, 622, 425, 235], "900 K": [870, 672, 474, 278]}, "third": {"300 K": [721, 523, 326, 145], "600 K": [816, 618, 420, 230], "900 K": [868, 670, 472, 277]}}, "conductivity_over_relaxation_time_1e18_per_ohm_m_s": {"300 K": [0.015, 0.15, 1.5, 14], "600 K": [0.012, 0.12, 1.2, 12], "900 K": [0.01, 0.1, 1.0, 9.8]}, "conductivity_over_relaxation_time_by_axis_1e18_per_ohm_m_s": {"best conducting": {"300 K": [0.026, 0.26, 2.5, 21], "600 K": [0.018, 0.18, 1.8, 16], "900 K": [0.013, 0.13, 1.3, 12]}, "second": {"300 K": [0.01, 0.1, 1.0, 9.7], "600 K": [0.0098, 0.098, 0.98, 9.7], "900 K": [0.0092, 0.092, 0.92, 9.1]}, "third": {"300 K": [0.0098, 0.098, 0.98, 9.6], "600 K": [0.0093, 0.093, 0.92, 9.1], "900 K": [0.0086, 0.086, 0.86, 8.5]}}, "fermi_level_below_the_valence_band_top_eV": {"300 K": [-0.15, -0.09, -0.03, 0.05], "600 K": [-0.36, -0.24, -0.12, 0.01], "900 K": [-0.59, -0.41, -0.23, -0.05]}, "conductivity_mass_in_electron_masses": {"300 K": [1.8, 1.8, 1.9, 2.1], "600 K": [2.3, 2.3, 2.3, 2.4], "900 K": [2.7, 2.7, 2.7, 2.9]}, "seebeck_mass_in_electron_masses": {"300 K": [5.1, 5.1, 5.1, 5.0], "600 K": [5.1, 5.1, 5.1, 5.1], "900 K": [5.1, 5.1, 5.1, 5.1]}, "highest_power_factor_over_relaxation_time_1e10_W_per_m_K2_s": {"300 K": 23, "600 K": 50, "900 K": 64}, "doping_at_that_power_factor_per_cm3": {"300 K": 7e+20, "600 K": 1e+21, "900 K": 1e+21}, "seebeck_coefficient_at_that_power_factor_microvolt_per_K": {"300 K": 155, "600 K": 208, "900 K": 255}, "gap_of_these_bands_eV": 4.76}, "ground_state": {"method": "r²SCAN", "program": "dft", "energy_above_hull_meV_per_atom": 0, "magnetic_order": "none"}, "notes_on_the_results": {"notes": ["The bands are r²SCAN's, corrected by a fit to HSE06's own levels at 41 k-points. Near the edges the fit misses a point that is left out of it by about 3 meV, on average.", "The bands have a gap of 4.76 eV, against a gap of 3.56 eV in r²SCAN with spin–orbit coupling.", "Within 0.3 eV of their top, the valence bands have maxima at a point near k = (0.01, 0.44, 0) (one valley), at Γ (one valley, 0.03 eV lower), at Γ (one valley, 0.05 eV lower), at the zone-boundary point k = (0, 0, 0.5) (one valley, 0.10 eV lower) and further off at other points. Here k is in the reciprocal axes of the conventional cell. Valleys with a barrier of under 15 meV between them count as one. Where two bands cross, the interpolation can make the crossing look like a valley.", "The sums count the calculated bands' states within 1.2 eV of the band edges, with BoltzTraP2's limit on the Fermi function's argument (fd._FD_XMAX) set to 60. For the second set, our script finds the mean squared velocity at each energy in bins of 0.005 meV, on up to eight randomly shifted k-meshes.", "BoltzTraP2 interpolated the bands from 2,888 k-points that symmetry leaves distinct, and misses further points near the edges by about 1 meV. The crystal's lattice planes lie up to 9.5 Å apart, so each k-point near a band edge was put on a line of 16 across the zone, at right angles to those planes. As a check, the sums were repeated with lines of half as many, and with a Fourier series that is smoother from one line to the next, each time with other random shifts. That changes the given tables of Seebeck coefficients and conductivities by 3% or less, with a coefficient's size taken as at least 86 μV/K and at most 500.", "The highest power factor is sought among the dopings of 10¹⁷ to 10²¹ per cm³ that give the coefficient the carriers' own sign, and leave the Fermi level within 0.5 eV of the gap. At 600 and 900 K it is still rising at one of those limits."]}, "run_times": {"this_property": ["r²SCAN+SOC single point with band energies, 6 runs (24 atoms, 50 k-points): from 15 s (bands at 11 k-points) to 36 s (bands at 66 k-points) on 16 vCPUs (AMD EPYC), summing to 2.7 min.", "Gaussian-process model of a hybrid's correction to the bands, 3 runs: 2 to 4 s each on 4 vCPUs, summing to 9 s.", "HSE06+SOC single point with band energies, 3 runs (24 atoms, 24 k-points, light settings): from 88 s to 1.9 min (both of those: bands at 9 k-points) on 16 vCPUs (AMD EPYC), summing to 5.1 min.", "r²SCAN+SOC single point with band energies, 28 runs (24 atoms, 50 k-points): from 30 s to 2.3 min (both of those: bands at 94 k-points) on 16 vCPUs (Intel Xeon), summing to 23 min.", "BoltzTraP2, band interpolation and Boltzmann transport, 3 runs (24 atoms, 24 bands): from 74 s (1,448 irreducible k-points) to 1.9 min (2,888 irreducible k-points) on 4 vCPUs, summing to 4.5 min.", "BoltzTraP2, band interpolation and search for valleys (24 atoms, 24 bands, 269 irreducible k-points): 3 s on 4 vCPUs (Intel Xeon).", "Together these used 8.4 vCPU-hours."]}}